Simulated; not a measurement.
{"formula": "Nb2PtSn", "space_group": "P4/mmm", "property": "relaxed structure and formation energy", "method": {"name": "r²SCAN", "program": "dft", "known_error": "On alloys and other crystals with few anions or none in our tests, it missed measured formation enthalpies by 0.05 eV per atom and volumes by 1.5% on average. Its competing phases and elements may have used any of our builds. Put on one zero, their energies agreed within 0.13 meV per atom in nine of ten, but about one magnetic run in fifty ended in another state."}, "notes": ["A learned potential took the relaxation's first steps, and DFT finished it. No distortion of lower symmetry was looked for, except any that an order of spins or orbitals brings, so the crystal may be unstable against one.", "The values with spin–orbit coupling rest on a further run, with no atom moved. All the others leave it out.", "The hull is built from a list of measured and predicted phases of these elements, in the same method. Most of those were relaxed by a learned potential and then loosely by DFT, which in a few left the potential's cell as it was.", "In our tests the cohesive energies of 22 transition metals missed by 0.4 eV per atom on average, and a compound carries its elements' errors in proportion.", "The states at the Fermi level are averaged over about 0.1 eV.", "The formation energy is relative to bcc Nb, fcc Pt and grey Sn.", "Our list of phases has no other structure of this formula, so none was compared.", "r²SCAN puts grey tin, the reference for Sn, about 0.1 eV per atom too far below white tin, the metal (against the real difference in Mehl et al., arXiv:2010.07168). So a metal's formation energy can be about 0.1 eV too high for each Sn atom, as our fit to measured intermetallics also finds, with a wide scatter. That changes its energy above the hull only where elemental Sn is a competing phase."], "structure": {"cell": {"a": 3.993, "c": 4.45}, "sites": [["Nb", "2e", 0, 0.5, 0.5], ["Pt", "1a", 0, 0, 0], ["Sn", "1c", 0.5, 0.5, 0]], "relaxed_in": "r²SCAN", "before_relaxation": {"source": "a calculated one from the Alexandria database", "space_group": "P4/mmm", "cell": {"a": 4.027, "c": 4.453}, "sites": [["Nb", "2e", 0, 0.5, 0.5], ["Pt", "1a", 0, 0, 0], ["Sn", "1c", 0.5, 0.5, 0]]}}, "values": {"formation_energy_eV_per_atom": -0.415, "energy_above_hull_meV_per_atom": 72, "cohesive_energy_eV_per_atom": 5.87, "band_gap_eV": 0.0, "states_at_fermi_level_per_eV_per_atom": 0.67, "unenhanced_sommerfeld_coefficient_mJ_per_K2_per_mol_of_atoms": 1.58, "density_g_per_cm3": 11.69, "volume_Å3_per_atom": 17.74, "magnetic_order": "none", "formation_energy_with_spin_orbit_eV_per_atom": -0.407, "band_gap_with_spin_orbit_eV": 0.0, "states_at_fermi_level_with_spin_orbit_per_eV_per_atom": 0.67, "dimensions_of_bonding": 3, "is_polar": false, "nearest_neighbours_Å": {"Nb–Nb": 2.82, "Pt–Sn": 2.82}, "neighbours": {"Nb": "4 Nb at 2.82 Å, 4 Pt at 2.99 Å and 4 Sn at 2.99 Å [cuboctahedron]", "Pt": "4 Sn at 2.82 Å and 8 Nb at 2.99 Å [cuboctahedron]", "Sn": "4 Pt at 2.82 Å and 8 Nb at 2.99 Å [cuboctahedron]"}, "shortest_distances_of_other_pairs_Å": {"Pt–Pt": 3.99, "Sn–Sn": 3.99}, "lowest_mixture_of_other_formulas": [{"formula": "Nb4Pt5Sn5", "space_group": "I-4", "share_of_atoms": 0.538, "formation_energy_eV_per_atom": -0.611, "structure_is_from": "OQMD"}, {"formula": "Nb3Pt", "space_group": "Pm-3n", "share_of_atoms": 0.231, "formation_energy_eV_per_atom": -0.457, "structure_is_from": "the Materials Project"}, {"formula": "Nb3Sn", "space_group": "Pm-3n", "share_of_atoms": 0.231, "formation_energy_eV_per_atom": -0.226, "structure_is_from": "the Materials Project"}], "energy_above_that_mixture_meV_per_atom": 72}, "notes_on_the_results": {"notes": ["No lower state came from starting with parallel or opposed spins."]}, "run_times": {"relaxation_and_ground_state": ["The learned potential PET-MAD, first guess at the structure, which DFT may not use (4 atoms): 11 s on 4 vCPUs (AMD EPYC).", "r²SCAN single point, 12 runs: from 4 s (4 atoms, 512 k-points, light settings) to 17 s (8 atoms, 250 k-points, spin-polarised, light settings) on 4 vCPUs (AMD EPYC), summing to 1.8 min.", "r²SCAN relaxation (4 atoms, 588 k-points, 5 steps): 11 s on 4 vCPUs (AMD EPYC).", "r²SCAN relaxation (4 atoms, 2,880 k-points, 5 steps): 10 s on 16 vCPUs (AMD EPYC).", "r²SCAN single point with band energies (4 atoms, 588 k-points, bands at 273 k-points): 8 s on 4 vCPUs (AMD EPYC).", "r²SCAN single point with density of states (4 atoms, 2,000 k-points): 14 s on 4 vCPUs (AMD EPYC).", "r²SCAN+SOC single point with density of states (4 atoms, 2,000 k-points): 18 s on 16 vCPUs (AMD EPYC).", "Together these used 18 vCPU-minutes."]}}